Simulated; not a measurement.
{"step": "Al(iPr-amd)* → Al* + iPr-amd*", "abbreviations": {"iPr-amd": "N,N'-diisopropylacetamidinate, C8H17N2"}, "face": "θ-CuAl₂(001)", "about": "Part of a network of reactions for the thermal atomic layer deposition of CuAl2 on itself. The slab was cut from the crystal at rev-vdW-DF2's lattice (a = 6.044, c = 4.870 Å), and is 7.1 Å thick, with its lowest 55% of atoms held and Al outermost. In rev-vdW-DF2 it had the lowest surface energy of 29 endings of 9 low-index faces that aren't polar, each in its smallest cell, at chemical potentials midway between those of the film's equilibria with its two neighbouring solids. In rev-vdW-DF2's tests of this slab with Cl, CO and an adatom, a finer k-mesh than the energies' moved an energy of adsorption by up to 0.07 eV (5.8%), a wider cell (where the site was the same) by 0.02 eV (1.8%), and more held layers by 0.10 eV (8.0%), where the percentages are of those energies' mean size. The film is taken to be this form of the crystal, though it may grow in another, or be amorphous.", "method": "Plane-wave PAW DFT in our DFT code. rev-vdW-DF2 made the structures and vibrations, from starts that learned potentials proposed, and r²SCAN+rVV10, optB88-vdW and RPBE are single points on those structures. optB88-vdW is close kin to rev-vdW-DF2, so their agreement shows little, and RPBE has no dispersion, so it binds large fragments too weakly. A star marks what is adsorbed. Each fragment is alone in its cell on a clean face, where a film that grows is crowded and rough. Energies are electronic, with no zero-point energy unless they say so. The slab is Al80Cu30, with its lowest 60 atoms held, in a cell of 1.83 nm² by 25 Å, with a dipole correction. Its k-mesh is 2×2 shifted for structures and 3×3 for energies, which are extrapolated from a Gaussian smearing of 0.2 eV. Each energy had a search for lower electronic states. rev-vdW-DF2's also tested for a magnet, and the other methods have spin only where it found one. Wavenumbers are with the slab held still, so by the reduced mass the stretch of a bond to one of its atoms is too low, by up to about half where that atom is much the lighter. Reactants and products are each at their lowest found, and apart, from runs that aren't among those timed here. Atoms count as bonded within 1.22 times the sum of their covalent radii plus 0.1 Å, and hollows of different stacking aren't told apart.", "search": "The learned potential PET-MAD began 32 scans, and refined the lowest, which it also tried at 24 other places. Another learned potential climbed from 32 copies of the lowest tops. A second search began from a low pose of Al(iPr-amd)* that DFT had relaxed. DFT tried 3 of the lowest paths, and a lower one may exist. Moves between sites and conformers are taken to be faster than the step. One calculator jumped between all these structures, which is the likely cause of any warning on its trajectory's energy.", "known_errors": ["Against 15 barriers of small molecules on Ru, Rh, Ir and NiAl, derived from measurements (three are those of functionals that match molecular beams, one of them RPBE), the mean absolute error was 0.41 eV (46% of the mean size) in rev-vdW-DF2, 0.50 (55%) in r²SCAN+rVV10, 0.35 (39%) in optB88-vdW and 0.16 (18%) in RPBE. On average rev-vdW-DF2 put the 7 from the gas 0.56 eV (77%) too low, the 5 splittings on the surface 0.29 eV (31%) too low and the 3 recombinations 0.28 eV (22%) too high. In rev-vdW-DF2, 29 differences between them of over 0.2 eV (0.87 on average) were 58% off, and 86% had the right sign. So rev-vdW-DF2 missed our pass mark (0.2 eV and 25%, with differences under 50% off and 85% right in sign). RPBE met it. Trends between faces are barely tested. No measured case had a halogen, a precursor or a large ligand, or was on Mo or a silicide.", "In all 26 whole reactions that were checked against tabulated enthalpies (of metal halides, carbonyls and RuO₄), all four methods put the way from the gaseous precursor to the film too far uphill, by a mean 1.6 to 1.9 eV a molecule (47% to 57% of the mean size). Their spread doesn't show this error, and how it's shared among the steps is unknown.", "A random 162 steps were searched again on PET-MAD alone, about three times as hard and from another seed. In rev-vdW-DF2 its top was over 0.1 eV lower (about 14% of a typical barrier) in 24, and that much higher in 11. Only 10 of the lower ones were converged saddles that lead to the products, and those were at most 0.5 eV lower.", "As a test of the program alone, VASP made r²SCAN+rVV10 single points on the same structures for 1099 steps of smaller fragments without spin. Its barriers differed from our DFT code's by a mean 0.004 eV (0.6% of their mean size), and by at most 0.03."], "outcome": "On the lowest proposed path DFT found no saddle, and its start relaxed straight to the products. The top is no stationary point: DFT relaxed it with its reacting coordinates held where PET-MAD's path was highest, and with springs on any other bond within the adsorbate that was about to part.", "top_above_the_reactants_eV": {"r²SCAN+rVV10": 0.57, "optB88-vdW": 0.39, "RPBE": 0.08}, "reaction_energy_eV": {"rev-vdW-DF2": -0.33, "r²SCAN+rVV10": -0.2, "optB88-vdW": -0.37, "RPBE": -0.84, "range": "0.64 eV, 147% of their mean size (0.17 eV without RPBE)", "signs": "agree"}, "rates": {"about": "By transition-state theory, at kT/h over the highest in free energy of the top and the two sides, with no tunnelling, diffusion or count of equivalent paths. Where two fragments meet, a constant is per site, and is to be multiplied by both coverages. The adsorbate's atoms vibrate harmonically on a rigid slab, with imaginary modes and those under 50 cm⁻¹ raised to that, which understates the entropy of what is loosely bound.", "°C": [200, 300, 400], "forward": {"rev-vdW-DF2_zero_point_change_to_the_top_eV": 0.03, "rev-vdW-DF2_prefactor_over_the_top_at_300_°C_per_s": "3.8e+13", "log10_rate_constant_per_s": {"rev-vdW-DF2": [9.2, 10.0, 10.6], "r²SCAN+rVV10": [7.1, 8.3, 9.1], "optB88-vdW": [9.1, 9.9, 10.5], "RPBE": [12.4, 12.6, 12.8], "range": [5.3, 4.3, 3.7], "range_without_RPBE": [2.1, 1.7, 1.5]}}, "backward": {"rev-vdW-DF2_zero_point_change_to_the_top_eV": -0.02, "rev-vdW-DF2_prefactor_over_the_top_at_300_°C_per_s": "1.9e+12", "log10_rate_constant_per_s": {"rev-vdW-DF2": [4.9, 6.2, 7.1], "r²SCAN+rVV10": [4.3, 5.7, 6.7], "optB88-vdW": [4.5, 5.9, 6.8], "RPBE": [2.7, 4.4, 5.6], "range": [2.2, 1.8, 1.5], "range_without_RPBE": [0.6, 0.5, 0.4]}}}, "in_rev-vdW-DF2": {"apart": {"Al(iPr-amd)*": "Al to 4 Al and 1 Cu; C to 1 Al; N to 1 Al (×2)", "Al*": "Al to 4 Al and 1 Cu", "iPr-amd*": "N to 1 Al (×2)"}, "along_the_path": {"top": {"eV_against_the_top_on_the_structures_mesh": 0.0, "parting_Al1–N18_Å": 2.38, "bonded": "Al to 4 Al and 1 Cu; N to 1 Al (×2)"}, "after": {"eV_against_the_top_on_the_structures_mesh": -0.23, "parting_Al1–N18_Å": 3.42, "bonded": "Al to 4 Al and 1 Cu; N to 1 Al (×2)"}}, "at_the_top": {"bonds_to_the_slab_Å": {"Al1–Cu(s)": [2.63], "Al1–Al(s)": [2.68, 2.76, 2.77, 2.8], "N7–Al(s)": [1.99], "N18–Al(s)": [2.05]}, "own_bonds_Å": {"C2–C6": 1.51, "C6–N7": 1.33, "N7–C8": 1.5, "C8–C10": 1.53, "C8–C14": 1.53, "Al1–N18": 2.38, "C6–N18": 1.38, "N18–C19": 1.52, "C19–C21": 1.53, "C19–C25": 1.54}, "bader_charge_e": -0.72, "bader_charges_e": {"Al1": 0.39, "C2": 0.02, "C6": 0.97, "N7": -1.34, "C8": 0.3, "C10": 0.02, "C14": 0.01, "N18": -1.39, "C19": 0.28, "C21": 0.02, "C25": 0.01}, "work_function_eV": {"clean": 4.06, "with_it": 3.38}, "d_band_centre_of_the_bonded_atoms_when_clean_eV": -3.81, "largest_move_of_a_slab_atom_Å": 0.4, "wavenumbers_cm-1": "35 43 56 75 98 118 137 145 149 154 167 175 185 189 193 206 226 250 296 316 327 390 405 425 436 481 562 581 696 745 789 859 893 895 904 927 932 978 999 1007 1098 1108 1113 1115 1140 1151 1259 1292 1310 1341 1349 1355 1359 1367 1373 1399 1415 1418 1423 1431 1432 1438 1444 1448 1456 1468 1500 2860 2862 2910 2934 2936 2937 2949 2979 2993 2998 3001 3006 3015 3019 3023 3059 3146", "structure_Å": "Al1 0.00 0.00 1.64; C2 0.11 2.80 4.40; H3 1.07 2.88 4.91; H4 -0.54 3.58 4.80; H5 -0.33 1.82 4.64; C6 0.27 2.90 2.90; N7 -0.48 3.73 2.19; C8 -1.54 4.59 2.80; H9 -2.01 5.06 1.92; C10 -0.98 5.77 3.61; H11 -1.79 6.49 3.79; H12 -0.57 5.48 4.59; H13 -0.19 6.28 3.04; C14 -2.69 3.84 3.48; H15 -2.95 2.94 2.90; H16 -3.57 4.49 3.51; H17 -2.48 3.52 4.51; N18 1.12 1.99 2.30; C19 2.33 1.53 3.09; H20 2.86 0.92 2.33; C21 3.27 2.68 3.43; H22 4.23 2.28 3.81; H23 3.50 3.28 2.54; H24 2.87 3.36 4.20; C25 2.12 0.57 4.27; H26 1.31 -0.15 4.07; H27 3.05 -0.02 4.39; H28 1.92 1.07 5.23; Cu(s) 0.24 -0.03 -0.98; Al(s) -1.65 1.37 0.03; Al(s) 1.58 1.89 0.30; Al(s) -1.26 -1.88 0.07; Al(s) 1.99 -1.34 0.27; Al(s) -0.59 3.90 0.21"}}, "notes": ["Whatever has over nine atoms other than H is in a wider cell than the rest. Each energy is taken against its own cell's clean slab.", "Another path has a saddle in rev-vdW-DF2, at +0.36 eV from this top."], "run_times": ["a search for a fragment's poses with the learned potential PET-MAD (138 atoms): 1,641 s on 16 vCPUs (Intel Xeon).", "a search for a step's saddles with the learned potential PET-MAD, 2 runs (138 atoms): 2,415 to 2,639 s each on 16 vCPUs (AMD EPYC, Intel Xeon).", "rev-vdW-DF2 search for a saddle and its ends in our DFT code, with the learned potential PET-MAD choosing the steps, 3 runs (138 atoms): 896 to 4,312 s each on 16 vCPUs (AMD EPYC, Intel Xeon).", "rev-vdW-DF2 relaxation of a slab in our DFT code (110 atoms): 31 s on 16 vCPUs (AMD EPYC).", "rev-vdW-DF2 single point on a slab in our DFT code, with a search for lower electronic states, 3 runs (110 to 138 atoms): 31 to 484 s each on 16 vCPUs (AMD EPYC, Intel Xeon).", "r²SCAN+rVV10 single point on a slab in our DFT code, with a search for lower electronic states, 2 runs (110 to 138 atoms): 165 to 222 s each on 16 vCPUs (AMD EPYC).", "optB88-vdW single point on a slab in our DFT code, with a search for lower electronic states, 2 runs (110 to 138 atoms): 66 to 236 s each on 16 vCPUs (AMD EPYC, Intel Xeon).", "RPBE single point on a slab in our DFT code, with a search for lower electronic states, 2 runs (110 to 138 atoms): 41 to 96 s each on 16 vCPUs (AMD EPYC, Intel Xeon).", "searches for saddles and their ends with a learned potential, and not DFT (138 atoms): 15 s on one shared H100.", "rev-vdW-DF2 force constants of an adsorbate by finite differences in our DFT code, 5 runs (138 atoms): 628 to 2,373 s each on 16 vCPUs (AMD EPYC, Intel Xeon)."]}